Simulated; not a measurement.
{"formula": "FrBaSb", "space_group": "Pnma", "property": "Mössbauer parameters", "of": {"nucleus": "121Sb"}, "method": {"name": "r²SCAN+rVV10", "program": "dft", "known_error": "In our tests its isomer shifts missed 16 measured ones by 0.5 mm/s on average, and its quadrupole couplings missed 83 measured ones of various elements, three of them Sb's, by 10% in the median."}, "notes": ["The parameters are for atoms at rest. Velocities are for the γ ray of 37.13 keV. The coupling is eQVzz, for the ground level's tabulated quadrupole moment Q of −543 mb (Stone, IAEA, INDC(NDS)-0833, 2021).", "The isomer shift is against InSb, from the density at the nucleus by a straight line that is fitted to the measured shifts of 16 sites. In our tests that line put InSb itself at +0.47 mm/s, and not at zero. How well it ranks similar crystals hasn't been tested.", "Spin–orbit coupling is left out, which can move the gradients at and beside Sb. In our tests it moved some heavy elements' by next to nothing, and Bi's in Bi₂Se₃ by over half.", "The remaining notes are on the crystal's structure and ground state.", "Nearly all the compounds of Fr from which the hull is built are copies of like elements' compounds, so a missing competing phase is likelier than usual.", "The gap in r²SCAN+rVV10 is typically 20 to 30% too narrow, by our tests."], "values": {"sites": {"Sb": {"isomer_shift_mm_per_s": 1.02, "quadrupole_coupling_mm_per_s": -1.43, "Vzz_1e21_V_per_m2": 3.27, "asymmetry": 0.16, "Vzz_axis": "at 70° to its shortest bond (to Ba)"}}}, "structure": {"cell": {"a": 9.904, "b": 5.856, "c": 9.956}, "sites": [["Fr", "4c", 0.0081, 0.25, 0.1692], ["Ba", "4c", 0.152, 0.25, 0.5831], ["Sb", "4c", 0.3015, 0.25, 0.898]], "relaxed_in": "r²SCAN+rVV10", "starting_structure": "a guess, made by putting other elements into another crystal's structure, with its cell estimated from like compounds, by learned potentials and a fit to DFT's volumes"}, "ground_state": {"method": "r²SCAN+rVV10", "program": "dft", "energy_above_hull_meV_per_atom": 0, "magnetic_order": "none"}, "notes_on_the_results": {"notes": ["By Löwdin's projections, Sb's valence shell holds 1.61 s and 4.25 p electrons, of which the p orbital along the axis of Vzz holds 1.43 electrons, and the two across it 1.41 each on average. These counts move charge from anions to cations, so they compare only between sites with like neighbours, and to about 0.03 electron. In our tests an imbalance of under 0.2 electron followed the gradient poorly. In a few test crystals an s electron was worth about −19 mm/s of shift, and a p electron +1."]}, "run_times": {"this_property": ["r²SCAN+rVV10 single point with electric field gradients (12 atoms, 72 k-points): 62 s on 4 vCPUs (Intel Xeon).", "r²SCAN+rVV10 single point (12 atoms, 72 k-points): 94 s on 4 vCPUs (Intel Xeon).", "Together these used 10 vCPU-minutes."]}}